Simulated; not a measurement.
{"formula": "BaSrAs4", "space_group": "Pm", "property": "electric field gradients and quadrupole couplings", "method": {"name": "r²SCAN+rVV10", "program": "dft", "known_error": "In our tests on 74 crystals, 83 quadrupole couplings of various elements lay typically 10% from the measured ones, and within 25% four times in five, though small ones can be far off."}, "notes": ["The gradients are for atoms at rest. Vzz is the tensor's principal value of largest size. A coupling is the size of eQVzz/h, for the isotope's tabulated quadrupole moment Q (Stone, IAEA, INDC(NDS)-0833, 2021). A site's number counts its element's sites in the structure's order."], "caution": "Some of these results are doubtful; see the notes after them.", "values": {"sites": {"Ba": {"Vzz_1e21_V_per_m2": 4.44, "asymmetry": 0.69, "isotope": "137Ba", "quadrupole_coupling_size_MHz": 25.3, "highest_NQR_line_MHz": 13.6}, "Sr": {"Vzz_1e21_V_per_m2": -1.45, "asymmetry": 0.87, "isotope": "87Sr", "quadrupole_coupling_size_MHz": 10.7, "highest_NQR_line_MHz": 1.67}, "As1": {"Vzz_1e21_V_per_m2": -30.5, "asymmetry": 0.47, "Vzz_axis": "at 90° to its shortest bond (to As)", "isotope": "75As", "quadrupole_coupling_size_MHz": 230, "highest_NQR_line_MHz": 119}, "As2": {"Vzz_1e21_V_per_m2": -34.3, "asymmetry": 0.26, "Vzz_axis": "at 90° to its shortest bond (to As)", "isotope": "75As", "quadrupole_coupling_size_MHz": 258, "highest_NQR_line_MHz": 130}, "As3": {"Vzz_1e21_V_per_m2": -30.3, "asymmetry": 0.4, "Vzz_axis": "at 89° to its shortest bond (to As)", "isotope": "75As", "quadrupole_coupling_size_MHz": 228, "highest_NQR_line_MHz": 117}, "As4": {"Vzz_1e21_V_per_m2": -28.2, "asymmetry": 0.51, "Vzz_axis": "at 90° to its shortest bond (to As)", "isotope": "75As", "quadrupole_coupling_size_MHz": 212, "highest_NQR_line_MHz": 110}}}, "structure": {"cell": {"a": 4.727, "b": 3.887, "c": 8.944, "beta": 98.73}, "sites": [["Ba", "1a", 0, 0, 0], ["Sr", "1b", 0.194, 0.5, 0.4472], ["As", "1a", 0.4349, 0, 0.7348], ["As", "1a", 0.6603, 0, 0.3326], ["As", "1b", 0.5467, 0.5, 0.1527], ["As", "1b", 0.7519, 0.5, 0.6924]], "relaxed_in": "r²SCAN+rVV10", "starting_structure": "a calculated one from the Open Quantum Materials Database"}, "ground_state": {"method": "r²SCAN+rVV10", "program": "dft", "energy_above_hull_meV_per_atom": 35, "magnetic_order": "none"}, "notes_on_the_results": {"notes": ["By Löwdin's projections, As1's p orbital along the axis of Vzz holds 1.47 electrons, and the two across it 0.99 each on average; As2's p orbital along the axis of Vzz holds 1.51 electrons, and the two across it 0.98 each on average; As3's p orbital along the axis of Vzz holds 1.48 electrons, and the two across it 1.03 each on average. These counts move charge from anions to cations, so they compare only between sites with like neighbours, and to about 0.03 electron. In our tests such counts followed large changes of a gradient, but not always those of about 10%.", "At Ba and Sr, a coarser mesh of k-points may change the gradient by up to a quarter, or by 0.04 × 10²¹ V/m² where it is small.", "Where the asymmetry is near 1, Vzz's sign and axis say little.", "The remaining notes are on the crystal's structure and ground state.", "The ground state's bands, in r²SCAN+rVV10, touch or overlap only slightly, and that functional can close a real gap."]}, "run_times": {"this_property": ["r²SCAN+rVV10 single point with electric field gradients, 2 runs (6 atoms): 18 s (1,120 k-points) and 36 s (2,548 k-points) on 16 vCPUs (AMD EPYC).", "r²SCAN+rVV10 single point (6 atoms, 600 k-points): 19 s on 16 vCPUs (AMD EPYC).", "Together these used 19 vCPU-minutes."]}}